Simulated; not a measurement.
{"step": "Si2H6* → SiH3SiH2* + H*", "covered_by": "Si*, 21 in the cell, or 13.7 a nm²", "face": "NbSi₂(10-12)", "about": "Part of a network of reactions for the thermal atomic layer deposition of NbSi2 on itself. The slab was cut from the crystal at rev-vdW-DF2's lattice (a = 4.810, c = 6.607 Å), and is 7.6 Å thick, with its lowest 52% of atoms held and Si outermost. In rev-vdW-DF2 it had the lowest surface energy, by only 1 to 3%, of 24 endings of 6 low-index faces that aren't polar, each in its smallest cell, at chemical potentials midway between those of the film's equilibria with its two neighbouring solids. In rev-vdW-DF2's tests of this slab with Cl, CO and an adatom, a finer k-mesh than the energies' moved an energy of adsorption by up to 0.006 eV (0.5%), a wider cell (where the site was the same) by 0.01 eV (1.0%), and more held layers by 0.03 eV (2.5%), where the percentages are of those energies' mean size.", "method": "Plane-wave PAW DFT in our DFT code. rev-vdW-DF2 made the structures and vibrations, from starts that learned potentials proposed, and r²SCAN+rVV10, optB88-vdW and RPBE are single points on those structures. optB88-vdW is close kin to rev-vdW-DF2, so their agreement shows little. RPBE has no dispersion, so it binds large fragments too weakly, to the slab and to each other. A star marks what is adsorbed. Energies are electronic, with no zero-point energy unless they say so. PET-MAD ran with D3 dispersion. The slab is Nb27Si60, with its lowest 45 atoms held, in a cell of 1.53 nm² by 27.5 Å, with a dipole correction. Its k-mesh is 2×2 shifted for structures and 3×3 shifted for energies, which are extrapolated from a Gaussian smearing of 0.2 eV. Each energy had a search for lower electronic states. rev-vdW-DF2's also tested for a magnet, and the other methods have spin only where it found one. In a bond or a structure the slab's atoms are marked (s) and the layer's (l), and z is from the slab's highest atom under the layer alone. Atoms count as bonded within 1.22 times the sum of their covalent radii plus 0.1 Å, and hollows of different stacking aren't told apart. Wavenumbers are with the slab held still, so by the reduced mass the stretch of a bond to one of its atoms is too low, by up to about half where that atom is much the lighter. The layer is held still too, so the stretch of a heavy atom's bond to one of its light atoms can be several times too low. The layer serves as the surface. Its atoms stay near their places in the lowest arrangement found in which all touch the slab, and none of the slab's moves by over about 1.8 Å. Each energy is taken against that layer alone. Whatever the equation names is added to the whole layer. Whether such a layer would form, or last at a process's temperature, isn't tested here. Each reactant and product is at its lowest found, in a cell of its own with the whole layer. But Si2H6* was sought by landing the free molecule, so a lower form may lie behind a barrier. A path may pass through such a form, and the values still count from the given one.", "the_layer_alone_in_rev-vdW-DF2": {"copies_by_their_bonds": {"Si to 1 Nb and 1 Si": 9, "Si to 1 Si": 4, "Si to 2 Nb and 2 Si": 2, "Si to 1 Nb and 3 Si": 2, "Si to 1 Nb and 2 Si": 2, "Si to 2 Nb and 1 Si": 1, "Si to 2 Si": 1}, "contacts_of_bonding_length_between_copies": {"Si–Si": 29}}, "search": "The learned potential PET-MAD began 18 scans and 40 guesses with the bonds half made, and refined the lowest. DFT tried 3 of its lowest paths, and a lower one may exist. Moves between sites are taken to be faster than the step.", "known_errors": ["Against 15 barriers of small molecules on Ru, Rh, Ir and NiAl, derived from measurements (three are those of functionals that match molecular beams, one of them RPBE), the mean absolute error was 0.41 eV (46% of the mean size) in rev-vdW-DF2, 0.50 (55%) in r²SCAN+rVV10, 0.35 (39%) in optB88-vdW and 0.16 (18%) in RPBE. On average rev-vdW-DF2 put the 7 from the gas 0.56 eV (77%) too low, the 5 splittings on the surface 0.29 eV (31%) too low and the 3 recombinations 0.28 eV (22%) too high. In rev-vdW-DF2, 29 differences between them of over 0.2 eV (0.87 on average) were 58% off, and 86% had the right sign. So rev-vdW-DF2 missed our pass mark (0.2 eV and 25%, with differences under 50% off and 85% right in sign). RPBE met it. Trends between faces are barely tested. No measured case had a halogen, a precursor or a large ligand, or was on Mo or a silicide.", "That check is of clean faces. Among spectators only two values were checked, water's binding among O on Ru and CO's barrier to burning among O on Rh (with 0.44 of a layer, against the measured 0.5), and the mean absolute error was 0.18 eV (20% of the mean size) in rev-vdW-DF2, 0.33 (37%) in r²SCAN+rVV10, 0.18 (21%) in optB88-vdW and 0.27 (30%) in RPBE. These are too few for a pass.", "A lower arrangement may exist. A fragment that is no step's reactant has seldom had such a start.", "Of 161 random states and tops on covered faces, a search twice as long from another seed found one lower by over 0.1 eV for 29 (18%), by 1.12 eV at most, and only a higher one for 25. It found one for 1 of the 2 that had none.", "In 14 random cases with no spin in the narrower cells, VASP's r²SCAN+rVV10 gave the saddles' heights over their two ends within 0.008 eV of this program's on average (1.0% of their mean size), and 0.04 eV at worst."], "outcome": "The top is a saddle that was converged on DFT's forces, with a negative curvature along its mode. DFT relaxations from its two sides gave the structures before and after it. Those could stop at 0.05 eV/Å, so either may be a shelf and no true minimum.", "top_above_the_reactants_eV": {"covered": {"rev-vdW-DF2": 0.6, "r²SCAN+rVV10": 0.56, "optB88-vdW": 0.74, "RPBE": 0.75, "range": "0.19 eV, 29% of their mean size (0.18 eV without RPBE)"}, "clean": {"rev-vdW-DF2": 0.0, "r²SCAN+rVV10": 0.0, "optB88-vdW": 0.01, "RPBE": 0.01}}, "top_above_the_free_molecule_eV": {"covered": {"rev-vdW-DF2": 0.16, "r²SCAN+rVV10": 0.14, "optB88-vdW": 0.2, "RPBE": 1.03, "range": "0.89 eV, 233% of their mean size (0.06 eV without RPBE)", "signs": "agree"}, "clean": {"rev-vdW-DF2": -0.98, "r²SCAN+rVV10": -1.0, "optB88-vdW": -0.81, "RPBE": -0.13}}, "top_above_the_products_eV": {"covered": {"rev-vdW-DF2": 1.51, "r²SCAN+rVV10": 1.68, "optB88-vdW": 1.72, "RPBE": 1.7, "range": "0.21 eV, 13% of their mean size (0.21 eV without RPBE)"}, "clean": {"rev-vdW-DF2": 1.02, "r²SCAN+rVV10": 1.2, "optB88-vdW": 0.78, "RPBE": 0.79}}, "reaction_energy_eV": {"covered": {"rev-vdW-DF2": -0.9, "r²SCAN+rVV10": -1.12, "optB88-vdW": -0.98, "RPBE": -0.94, "range": "0.22 eV, 22% of their mean size (0.22 eV without RPBE)", "signs": "agree"}, "clean": {"rev-vdW-DF2": -1.02, "r²SCAN+rVV10": -1.2, "optB88-vdW": -0.77, "RPBE": -0.79}}, "rise_of_the_top_from_the_clean_face_eV": {"rev-vdW-DF2": 1.13, "r²SCAN+rVV10": 1.14, "optB88-vdW": 1.01, "RPBE": 1.16, "range": "0.15 eV, 14% of their mean size (0.13 eV without RPBE)", "signs": "agree"}, "rates": {"about": "By transition-state theory, at kT/h over the highest in free energy of the top and the two sides, with no tunnelling, diffusion or count of equivalent paths. Where two fragments meet, a constant is per site, and is to be multiplied by both coverages. The adsorbate's atoms vibrate harmonically on a rigid slab, with imaginary modes and those under 50 cm⁻¹ raised to that, which understates the entropy of what is loosely bound. They leave out the layer's own vibrations and the entropy of its arrangements.", "°C": [200, 300, 400], "forward": {"rev-vdW-DF2_zero_point_change_to_the_top_eV": -0.06, "rev-vdW-DF2_prefactor_over_the_top_at_300_°C_per_s": "2.7e+11", "log10_rate_constant_per_s": {"rev-vdW-DF2": [5.7, 6.7, 7.4], "r²SCAN+rVV10": [6.1, 7.1, 7.7], "optB88-vdW": [4.2, 5.5, 6.4], "RPBE": [4.1, 5.3, 6.2], "range": [2.0, 1.8, 1.5], "range_without_RPBE": [1.9, 1.6, 1.3]}}, "backward": {"rev-vdW-DF2_zero_point_change_to_the_top_eV": -0.06, "rev-vdW-DF2_prefactor_over_the_top_at_300_°C_per_s": "2.2e+12", "log10_rate_constant_per_s": {"rev-vdW-DF2": [-3.1, -0.4, 1.5], "r²SCAN+rVV10": [-4.9, -1.9, 0.2], "optB88-vdW": [-5.4, -2.3, -0.1], "RPBE": [-5.2, -2.1, 0.1], "range": [2.3, 1.9, 1.6], "range_without_RPBE": [2.3, 1.9, 1.6]}}, "from_the_gas": {"about": "Of an ideal gas that is trapped at every collision, and then either leaves or takes this step, on 15 sites a nm².", "collisions_per_site_and_s_at_10_Pa": [10000.0, 9300.0, 8600.0], "log10_chance_per_collision": {"rev-vdW-DF2": [-5.1, -4.7, -4.4], "r²SCAN+rVV10": [-4.9, -4.6, -4.3], "optB88-vdW": [-5.6, -5.1, -4.8], "RPBE": [-14.4, -12.4, -11.0], "range": [9.5, 7.8, 6.7], "range_without_RPBE": [0.7, 0.5, 0.5]}}}, "in_rev-vdW-DF2": {"apart": {"Si2H6*": "no bond to the slab", "H*": "H to 1 Si", "SiH3SiH2*": "Si to 1 Si"}, "along_the_path": {"before": {"eV_against_the_top_on_the_structures_mesh": -0.6, "parting_Si1–H4_Å": 1.5, "bonded": "no bond to the slab"}, "top": {"eV_against_the_top_on_the_structures_mesh": 0.0, "parting_Si1–H4_Å": 1.78, "bonded": "Si to 1 Si; H to 1 Si"}, "after": {"eV_against_the_top_on_the_structures_mesh": -0.6, "parting_Si1–H4_Å": 3.01, "bonded": "Si to 1 Si; H to 1 Si"}}, "at_the_top": {"bonds_to_the_slab_Å": {"Si1–Si(l)": [2.46], "H4–Si(l)": [1.7]}, "own_bonds_Å": {"Si1–H2": 1.5, "Si1–H3": 1.5, "Si1–H4": 1.78, "Si1–Si5": 2.36, "Si5–H6": 1.49, "Si5–H7": 1.49, "Si5–H8": 1.5}, "bader_charge_e": -0.25, "bader_charges_e": {"Si1": 1.55, "H2": -0.63, "H3": -0.63, "H4": -0.64, "Si5": 2.02, "H6": -0.64, "H7": -0.65, "H8": -0.64}, "work_function_eV": {"the_layer_alone": 4.68, "with_it": 4.55}, "wavenumbers_cm-1": "96i 48 63 92 123 169 349 369 414 449 564 604 715 782 826 859 889 903 1192 2092 2118 2123 2145 2169", "structure_Å": "Si1 0.00 0.00 3.34; H2 1.18 -0.68 3.98; H3 0.21 1.48 3.35; H4 0.91 -0.21 1.82; Si5 -1.89 -0.65 4.59; H6 -2.03 -2.14 4.55; H7 -3.14 0.01 4.12; H8 -1.62 -0.22 6.00; Si(l) -0.48 -0.86 1.09"}}, "notes": ["Si2H6* is bound differently on the clean face (Si to 2 Nb and 1 Si; H to 1 Nb (×2)), so the two faces' values are of unlike states.", "Si2H6* is taken as it lands from the gas, with no full bond from its Si to the slab. A form with one may be much lower, and may be the one in which it lands on another face.", "In RPBE the reactant lies above the free molecule at this structure, so barriers and rates from that state mean little there."], "doubts": ["Some of these results are doubtful; see the notes after them."], "notes_on_the_results": {"doubts": ["In rev-vdW-DF2 2 of 4 starts of Si2H6* on the clean face didn't stay as they were. The lowest of those became SiH3SiH2* + H*, 0.05 eV above the given state, which may be short-lived.", "On PET-MAD 15 of 40 starts of Si2H6* on the clean face broke up, so it may split as it lands. Its state is only the lowest that stayed whole.", "In rev-vdW-DF2 1 of 6 starts of SiH3SiH2* on the clean face didn't stay as they were. The lowest of those became SiH2SiH2* + H*, 0.20 eV above the given state, which may be short-lived."]}, "run_times": ["a search for a fragment's layers with the learned potential PET-MAD (120 atoms): 4,608 s on 16 vCPUs (AMD EPYC).", "anneals by molecular dynamics, and relaxations with a learned potential, and not DFT (108 atoms): 109 s on one shared H100.", "relaxations with a learned potential, and not DFT (108 atoms): 1 s on one shared H100.", "rev-vdW-DF2 relaxation of a slab in our DFT code, 5 runs (108 atoms): 69 to 162 s each on 16 vCPUs (AMD EPYC).", "rev-vdW-DF2 single point on a slab in our DFT code, with a search for lower electronic states, 4 runs (108 to 116 atoms): 25 to 705 s each on 16 vCPUs (AMD EPYC, Intel Xeon).", "a search for a fragment's poses with the learned potential PET-MAD (116 atoms): 255 s on 16 vCPUs (AMD EPYC).", "a search for a step's saddles with the learned potential PET-MAD (116 atoms): 1,145 s on 16 vCPUs (AMD EPYC).", "rev-vdW-DF2 search for a saddle and its ends in our DFT code, with the learned potential PET-MAD choosing the steps (116 atoms): 3,354 s on 16 vCPUs (Intel Xeon).", "r²SCAN+rVV10 single point on a slab in our DFT code, with a search for lower electronic states, 2 runs (108 to 116 atoms): 526 to 611 s each on 16 vCPUs (Intel Xeon).", "optB88-vdW single point on a slab in our DFT code, with a search for lower electronic states, 2 runs (108 to 116 atoms): 68 to 140 s each on 16 vCPUs (AMD EPYC, Intel Xeon).", "RPBE single point on a slab in our DFT code, with a search for lower electronic states, 2 runs (108 to 116 atoms): 53 to 109 s each on 16 vCPUs (AMD EPYC, Intel Xeon).", "rev-vdW-DF2 force constants of an adsorbate by finite differences in our DFT code, 2 runs (116 atoms): 752 to 774 s each on 16 vCPUs (Intel Xeon)."]}